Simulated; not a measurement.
{"formula": "RbGa3(SeO3)2F6", "space_group": "P6_3mc", "property": "effective masses", "method": {"name": "r²SCAN without spin–orbit coupling or phonons, as the bare bands' conductivity masses, averaged over each edge's carriers at 300 K", "program": "The DFT code and BoltzTraP2 26.3.1"}, "notes": ["A carrier's mass is the harmonic mean over directions.", "The distance to the next band is the least at one k-point, among the states within 0.1 eV of the edge.", "A density-of-states mass gives the effective density of states at 300 K, and can lie under the conductivity mass where a band isn't parabolic.", "Values are capped at 50 mₑ. A heavier mass is only rough, and the interpolation's noise can make it far too light.", "The remaining notes are on the crystal's structure and ground state.", "The gap in r²SCAN is typically 20 to 30% too narrow, by our tests."], "caution": "Some of these results are doubtful; see the notes after them.", "structure": {"cell": {"a": 7.181, "c": 11.737}, "sites": [["Rb", "2b", "1/3", "2/3", 0.0051], ["Ga", "6c", 0.1662, 0.8338, 0.305], ["Se", "2a", 0, 0, 0.0891], ["Se", "2b", "1/3", "2/3", 0.5224], ["O", "6c", 0.1244, 0.8756, 0.1507], ["O", "6c", 0.2092, 0.7908, 0.4615], ["F", "6c", 0.1283, 0.8717, 0.8457], ["F", "6c", 0.46, 0.54, 0.2679]], "relaxed_in": "r²SCAN", "starting_structure": "a measured one from the Crystallography Open Database"}, "values": {"electron_mass_mₑ": 4.5, "electron_masses_by_direction_mₑ": {"in the ab plane": 3.9, "along c": 6.7}, "electron_density_of_states_mass_mₑ": 10, "effective_density_of_conduction_states_at_300_K_per_cm3": 8.5e+20, "conduction_bottom_at": "M", "distance_to_the_next_conduction_band_eV": 0.0, "hole_mass_mₑ": 14, "hole_masses_by_direction_mₑ": {"in the ab plane": 10, "along c": "over 50"}, "hole_density_of_states_mass_mₑ": 10, "effective_density_of_valence_states_at_300_K_per_cm3": 8e+20, "valence_top_at": "Γ", "distance_to_the_next_valence_band_eV": 0.0}, "ground_state": {"method": "r²SCAN", "program": "dft", "energy_above_hull_meV_per_atom": 0, "magnetic_order": "none"}, "notes_on_the_results": {"notes": ["Holes, whose edge lies at Γ: 10.4 mₑ in the ab plane and 53 along c, with a harmonic mean of 14.2. Their density-of-states mass, with all bands and valleys, is 10.0 mₑ. At the edge's own wavevector, the next band lies 0.04 eV lower. Among the states within 0.1 eV of the edge, that vertical distance falls to zero.", "HSE06 puts the valence top at K, so the holes' masses may differ from these."], "on_the_method": {"known_error": "We have no test on bands as narrow as its electrons' and holes', whose masses depend strongly on the functional, and whose real carriers often hop as small polarons."}}, "run_times": {"this_property": ["r²SCAN single point with band energies, 5 runs (36 atoms, 32 k-points): from 19 s (bands at 21 k-points) to 3.6 min (bands at 320 k-points) on 16 vCPUs (AMD EPYC), summing to 8.8 min.", "r²SCAN single point with band energies (36 atoms, 32 k-points, bands at 1 k-point): 31 s on 4 vCPUs (AMD EPYC).", "BoltzTraP2, band interpolation and Boltzmann transport (36 atoms, 15 bands, 182 irreducible k-points): 6 s on 4 vCPUs (AMD EPYC).", "Together these used 2.4 vCPU-hours."]}}